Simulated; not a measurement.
{"formula": "Tl2Sm2NpS6", "space_group": "C2/m", "property": "band gap", "method": {"name": "HSE06, without phonons or spin–orbit coupling", "program": "our DFT code", "known_error": "We have no test on such magnets, and in our tests on four magnetic dioxides of actinides HSE06 missed the measured gap by 0.3 eV on average."}, "notes": ["Whether the gap is direct is judged in the zone of the magnetic cell, which is twice as large as the crystal's primitive cell and folds its bands.", "Real 4f levels can lie within the gap, and absorb light below it.", "Spin–orbit coupling, which is left out, splits a partly filled f shell, and may change this gap markedly.", "The remaining notes are on the crystal's structure and ground state.", "Sm is calculated as trivalent, with its 4f electrons held in the core, so their moment and levels are left out. Its PAW file is pslibrary's, regenerated with an added f projector that was set by agreement with VASP.", "Sm's empty 4f level may really lie below the conduction band, and narrow the gap.", "A partly filled 5f shell has several states in r²SCAN, and a calculation can end in one that is up to 0.1 eV per atom above the lowest, with another gap and another ranking of the magnetic orders.", "The ground state's moments on neptunium are the spins alone, without the orbital moments that spin–orbit coupling brings. The real moments on neptunium, and their order, may be quite different, or they may vanish.", "r²SCAN puts the filled 5f levels of neptunium too high and the empty ones too low, so the real gap may be much wider than r²SCAN's.", "The ground state's values with spin–orbit coupling are our DFT code's without it, plus the changes that VASP finds in r²SCAN, since our DFT code can't add it with our PAW files that hold 4f electrons in the core.", "r²SCAN+rVV10 can choose the wrong magnetic order, or give one to a crystal that really has none."], "caution": "The crystal's structure or ground state is in some doubt; see the notes after the results.", "structure": {"cell": {"a": 7.025, "b": 12.147, "c": 7.786, "beta": 107.87}, "sites": [["Tl", "4g", 0, 0.1697, 0], ["Sm", "4h", 0, 0.3337, 0.5], ["Np", "2c", 0, 0, 0.5], ["S", "4i", 0.252, 0, 0.2988], ["S", "8j", 0.2282, 0.1622, 0.6992]], "relaxed_in": "r²SCAN+rVV10", "starting_structure": "a calculated one from the Alexandria database"}, "values": {"band_gap_eV": 2.17, "gap_type": "indirect", "least_direct_gap_eV": 2.29, "band_gap_with_spin_orbit_eV": null}, "ground_state": {"method": "r²SCAN+rVV10", "program": "our DFT code", "energy_above_hull_meV_per_atom": 44, "band_gap_eV": 1.33, "band_gap_with_spin_orbit_eV": 1.21, "magnetic_order_without_4f_moments": "antiferromagnetic"}, "notes_on_the_results": {"notes": ["HSE06 with spin–orbit coupling isn't set up here for magnets. The change that the coupling makes in VASP's r²SCAN would leave a gap of 2.05 eV, but what it does to this partly filled shell there needn't hold in HSE06.", "The remaining notes are on the crystal's structure and ground state.", "The ground state's band edges weren't searched for again with spin–orbit coupling, so its gap with that may be too wide."]}, "run_times": {"this_property": ["Our DFT code, HSE06 single point with band energies, 2 runs (22 atoms, 12 k-points, bands at 9 k-points, spin-polarised): 12 to 21 min each on 32 vCPUs.", "Our DFT code, PBEsol+U single point, 2 runs (22 atoms, 4 k-points, spin-polarised): 9 to 99 s each on 4 vCPUs (AMD EPYC).", "Our DFT code, PBEsol+U search for the lowest filling of the orbitals (22 atoms, 4 k-points, spin-polarised, light settings): 54 s on 4 vCPUs (AMD EPYC).", "Together these used 18 vCPU-hours."]}}